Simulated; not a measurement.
{"formula": "Cs3Ta2AsS11", "space_group": "P2_1/c", "property": "band gap", "method": {"name": "HSE06, without phonons or spin–orbit coupling, but for the values that name the coupling", "program": "dft", "known_error": "In our tests on 150 semiconductors to which it gave 1 to 4 eV, HSE06 missed the measured gap by 0.3 eV on average, and was up to about 1 eV too narrow in ionic ones."}, "notes": ["HSE06's band edges were sought on its k-mesh, at points where the ground state's bands lie at or near their edges, and where its own levels pointed to a narrower gap. So a place that symmetry doesn't fix is usually taken from those bands, and is only rough.", "The change that spin–orbit coupling makes to the gap is from HSE06 made self-consistent with it.", "Coordinates of k are in the reciprocal axes of the conventional cell."], "values": {"band_gap_eV": 2.75, "gap_type": "indirect, but nearly direct", "valence_top_at": "zone-boundary point k = (0.5, 0, 0)", "conduction_bottom_at": "near k = (0.42, 0, −0.08)", "least_direct_gap_eV": 2.77, "least_direct_gap_at": "zone-boundary point k = (0.5, 0, 0)", "band_gap_with_spin_orbit_eV": 2.75, "least_direct_gap_with_spin_orbit_eV": 2.76}, "structure": {"cell": {"a": 9.626, "b": 13.636, "c": 16.361, "beta": 116.82}, "sites": [["Cs", "4e", 0.0534, 0.0977, 0.1844], ["Cs", "4e", 0.1857, 0.5773, 0.96], ["Cs", "4e", 0.4382, 0.0423, 0.8103], ["Ta", "4e", 0.0936, 0.1943, 0.9036], ["Ta", "4e", 0.4477, 0.2049, 0.5779], ["As", "4e", 0.2683, 0.7004, 0.1928], ["S", "4e", 0.0242, 0.6351, 0.1254], ["S", "4e", 0.0592, 0.1402, 0.7677], ["S", "4e", 0.1506, 0.0534, 0.005], ["S", "4e", 0.1896, 0.2038, 0.5766], ["S", "4e", 0.1766, 0.6586, 0.6181], ["S", "4e", 0.2968, 0.1752, 0.41], ["S", "4e", 0.2989, 0.7106, 0.3375], ["S", "4e", 0.3419, 0.1106, 0.9951], ["S", "4e", 0.3689, 0.2278, 0.1897], ["S", "4e", 0.4721, 0.5527, 0.8762], ["S", "4e", 0.4858, 0.7375, 0.0492]], "relaxed_in": "r²SCAN+rVV10", "starting_structure": "a calculated one from the Materials Cloud three-dimensional crystals database, as copied in the data set Massive Atomic Diversity"}, "ground_state": {"method": "r²SCAN+rVV10", "program": "dft", "energy_above_hull_meV_per_atom": 0, "band_gap_eV": 2.05, "band_gap_with_spin_orbit_eV": 2.04, "magnetic_order": "none"}, "notes_on_the_results": {"notes": ["At their nearest, the two edges' k-points lie 0.08 Å⁻¹ apart."]}, "run_times": {"this_property": ["HSE06 single point with band energies, 2 runs (68 atoms, 2 k-points): 86 s (bands at 2 k-points) and 2.5 min (bands at 7 k-points) on 32 vCPUs (Intel Xeon).", "HSE06+SOC single point with band energies (68 atoms, 2 k-points, bands at 2 k-points): 9.6 min on 32 vCPUs (Intel Xeon).", "Together these used 7.2 vCPU-hours."]}}